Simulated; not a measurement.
{"material": "P6₃/mmc Co(0001) on P4/mmm CuAu(001)", "family": "joints between two conductors", "design": {"substrate": "CuAu", "film": "Co", "fit": 1}, "method": "One abrupt interface between two stoichiometric slabs in vacuum, at 0 K, with the film strained to the substrate. Indices are on the axes of each space group's standard setting. Each crystal was relaxed beforehand in r²SCAN+rVV10 in VASP. The learned potential PET-MAD ranked its faces and endings, and with D3 chose the arrangement, and but for magnetic metals and some other magnets set the film's thinning and inner displacements and each slab's far face, which DFT holds as they are. r²SCAN+rVV10 in our DFT code (PAW, 480 eV, dipole correction) relaxed up to 6 Å on each side of the interface, and the same atoms of each slab alone, for up to three pairs of endings. The values are those of the pair with the highest work of separation less the cost of its two cuts, which is the potential's less what the bare slabs gain in DFT.", "check_against_measurements": {"summary": "The works were compared with published values for 30 pairs. The 6 pairs of solid elements, whose values rest on estimated surface energies, were 0.27 J/m² off (root mean square), but the 24 of a metal on a carbide, nitride or boride, mostly measured as liquid drops and then raised by 28% (the median by which the solid metals' calculated surface energies exceed their liquids' measured surface tensions), were 1.3 J/m² too high on average, and their differences hardly beat predicting none (1.15 against 1.26 J/m²). The work functions of 41 faces, nearly all of elements, were 0.31 eV off, and 0.11 eV too low on average. Works between other compounds, and the distance, are unchecked. About a fifth of the library was added after this comparison: most of its magnets, ordered alloys and semimetals, every crystal of over 24 atoms, and those with Pr, Nd or a noble gas.", "properties": {"work of separation": {"bar": "missed, with an error in a change of 1.18 J/m², against a bar of 0.45 and 1.44 for predicting no change", "least_change_taken_as_resolved": "1.45 J/m²"}, "contact potential": {"bar": "missed, with an error in a change of 0.41 eV, against a bar of 0.30 and 0.82 for predicting no change", "least_change_taken_as_resolved": "0.45 eV"}}}, "warnings": ["Nothing tests how far the two crystals would react in time, or whether this interface could be grown. Other faces, endings or oxygen contents can give very different values."], "caution": "Some of these results are doubtful; see the notes after them.", "substrate": {"formula": "CuAu", "space_group": "P4/mmm", "face": "(001)", "cells_in_the_ending": 1, "outer_planes_before_relaxing": "Cu, Au at 1.7 Å", "on_the_relaxed_bare_face": "each element's outermost atom lies at a depth of 0.0 Å for Cu and 1.6 Å for Au", "bare_work_function_eV": 4.39}, "film": {"formula": "Co", "space_group": "P6_3/mmc", "face": "(0001)", "cells_in_the_ending": 1, "outer_planes_before_relaxing": "Co, Co at 2.0 Å", "note": "The lattice lengths are the unstrained crystal's, and the bare levels the strained film's.", "bare_work_function_eV": 5.2}, "fit": "5 cells of Co(0001) on 3 of CuAu(001), with [1-100] along [110], in 25.2 Å² and 54 atoms; the film is strained by −0.3% and −4.1% in the plane and +2.4% along its normal", "values": {"work_of_separation_J_per_m2": 3.5, "shortest_distance_across_A": 2.37, "contact_potential_eV": 0.81}, "standard_errors": {}, "definitions": {"work_of_separation_J_per_m2": "The energy to part the interface into two relaxed slabs, with the film still strained.", "shortest_distance_across_A": "The shortest distance between an atom of the substrate and one of the film.", "contact_potential_eV": "The film's work function less the substrate's, on the bare faces that join."}, "search": ["the learned potential PET-MAD, with D3's dispersion, relaxed 32 placings of 2 pairs of endings, and has a work of separation of 4.14 J/m² for this one", "CuAu ends, before relaxing and in one cell of its face, in Cu, Au at 1.7 Å", "Co ends, before relaxing and in one cell of its face, in Co, Co at 2.0 Å", "the potential has no spin, and was given Ni in place of Co", "in the search, ferromagnetic Co kept its bulk's structure throughout"], "other_endings": ["in the same DFT with CuAu ending in Au, Cu at 1.7 Å, which ranks 0.56 J/m² behind: contact potential +0.15 eV and work of separation 2.94 J/m², with a bare work function of 5.04 eV for CuAu and Co–Au nearest across (its joined cell's furthest atom, of Co, moved 0.14 Å)"], "bonding": "shortest distance across 2.37 Å (Co–Cu, the film's atom first); contacts within 1.17 times their covalent radii and 0.7 Å of both atoms' shortest: Co–Cu 35.7 per nm² at 2.37–2.71 Å", "structure": {"cell_A": [[2.898, 2.898, 0.0], [-5.796, 2.898, 0.0], [0.0, 0.0, 38.4]], "symbols": "Au Cu Au Cu Au Cu Au Cu Au Cu Au Cu Au Cu Au Cu Au Cu Au Cu Au Cu Au Cu Co Co Co Co Co Co Co Co Co Co Co Co Co Co Co Co Co Co Co Co Co Co Co Co Co Co Co Co Co Co", "substrate_atoms": 24, "positions_from_the_learned_potential_A": [[-1.45, 4.34, 7.14], [-2.9, 2.9, 8.78], [-1.45, 4.35, 10.5], [-2.9, 2.9, 12.21], [-1.45, 4.35, 13.92], [-2.88, 2.91, 15.63], [-1.42, 4.35, 17.31], [-2.89, 3.04, 19.01], [-4.35, 4.34, 7.14], [-2.9, 5.79, 8.78], [-4.34, 4.35, 10.5], [0.0, 0.0, 12.21], [1.45, 1.45, 13.92], [0.01, 0.01, 15.62], [1.45, 1.48, 17.3], [-5.66, 2.91, 19.01], [-1.45, 1.45, 7.14], [-0.0, 2.9, 8.78], [-1.45, 1.45, 10.5], [0.0, 2.9, 12.21], [-1.45, 1.45, 13.92], [-0.03, 2.88, 15.62], [-1.5, 1.4, 17.35], [-0.14, 2.75, 19.03], [-4.33, 3.78, 31.26], [0.12, 1.27, 29.22], [-4.33, 3.78, 27.17], [0.12, 1.27, 25.12], [-4.33, 3.78, 23.07], [0.12, 1.27, 21.02], [-0.27, 2.62, 31.26], [-1.62, 3.0, 29.22], [-0.27, 2.62, 27.17], [-1.62, 3.0, 25.12], [-0.27, 2.62, 23.07], [-1.62, 3.0, 21.02], [2.05, 3.2, 31.26], [0.7, 3.58, 29.22], [2.05, 3.2, 27.17], [0.7, 3.58, 25.12], [2.05, 3.2, 23.07], [0.7, 3.58, 21.02], [-2.01, 4.36, 31.26], [-3.36, 4.74, 29.22], [-2.01, 4.36, 27.17], [-3.36, 4.74, 25.12], [-2.01, 4.36, 23.07], [-3.36, 4.74, 21.02], [-2.59, 2.04, 31.26], [-3.94, 2.42, 29.22], [-2.59, 2.04, 27.17], [-3.94, 2.42, 25.12], [-2.59, 2.04, 23.07], [-3.94, 2.42, 21.02]], "relaxed_positions_A": [[-1.45, 4.34, 7.14], [-2.9, 2.9, 8.78], [-1.45, 4.35, 10.5], [-2.9, 2.9, 12.21], [-1.45, 4.35, 13.92], [-2.88, 2.91, 15.63], [-1.42, 4.36, 17.32], [-2.86, 3.01, 19.02], [-4.35, 4.34, 7.14], [-2.9, 5.79, 8.78], [-4.34, 4.35, 10.5], [0.0, 0.0, 12.21], [1.45, 1.45, 13.92], [0.01, 0.02, 15.63], [1.46, 1.48, 17.32], [-5.68, 2.93, 19.02], [-1.45, 1.45, 7.14], [-0.0, 2.9, 8.78], [-1.45, 1.45, 10.5], [0.0, 2.9, 12.21], [-1.45, 1.45, 13.92], [-0.03, 2.87, 15.63], [-1.5, 1.4, 17.35], [-0.14, 2.76, 19.03], [-4.34, 3.76, 31.21], [0.1, 1.25, 29.16], [-4.34, 3.76, 27.11], [0.13, 1.28, 25.12], [-4.35, 3.74, 23.06], [0.13, 1.29, 21.1], [-0.28, 2.6, 31.21], [-1.64, 2.99, 29.16], [-0.28, 2.6, 27.11], [-1.6, 3.02, 25.12], [-0.29, 2.6, 23.06], [-1.6, 3.01, 21.1], [2.03, 3.18, 31.21], [0.68, 3.57, 29.16], [2.03, 3.18, 27.11], [0.72, 3.6, 25.12], [2.02, 3.16, 23.04], [0.74, 3.63, 21.05], [-2.02, 4.34, 31.21], [-3.38, 4.73, 29.16], [-2.02, 4.34, 27.11], [-3.34, 4.76, 25.12], [-2.05, 4.33, 23.06], [-3.38, 4.7, 21.06], [-2.6, 2.02, 31.21], [-3.96, 2.41, 29.16], [-2.6, 2.02, 27.11], [-3.92, 2.44, 25.12], [-2.62, 2.02, 23.04], [-3.98, 2.41, 21.06]], "largest_force_eV_per_A": 0.026}, "notes_on_the_results": {"warnings": ["The calculated cell of CuAu differs in shape from its measured one by over 5%, so the fit and the strains may not be the real crystal's."]}, "run_times": ["structure search with the learned potential PET-MAD and D3 (54 atoms): 81 s on 16 vCPUs (AMD EPYC).", "r²SCAN+rVV10 relaxation of a slab in our DFT code, 5 runs (24 to 54 atoms): 35 to 1,085 s each on 16 vCPUs (AMD EPYC, Intel Xeon).", "r²SCAN+rVV10 single point of a slab in our DFT code, 5 runs (24 to 54 atoms): 40 to 443 s each on 16 vCPUs (AMD EPYC)."]}